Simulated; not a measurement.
{"material": "amorphous B₃₇Si₃₇Al₂₆ oxide", "family": "silicate glasses and oxynitrides", "design": {"base": "Al", "second": "B", "second_percent": 37, "third": "Si", "third_percent": 37, "fourth": null, "fourth_percent": 0, "nitrogen": 0}, "nominal_atomic_percent": {"Al": 9.68, "B": 13.78, "O": 62.76, "Si": 13.78}, "method": "One cell of this glass, which learned potentials quenched from the melt and DFT then relaxed. One cell's values scatter about the glass's. Springs kept the hot anions from pairing. So fast a quench leaves more disorder than a real glass has, and the composition may really crystallise or unmix. VASP then calculated the cells in r²SCAN+rVV10 at one k-point, without spin. A learned potential proposes how the ions follow a strain or a field, and directions in which it slides are pinned. That can leave one cell's modulus a fifth too high. The moduli are Voigt's averages, an upper bound. Neighbours are counted within 1.32 times the cation's usual distance to its three nearest anions, and their means are over the cations. The mean bond length averages each kind of bond's median. The formation energy is from the elements' crystals and molecules, with no correction. The electrons' responses are plain r²SCAN's. The spectrum is of independent electrons on a finer mesh, with the empty bands raised by HSE06's shift. Tauc's line is fitted where α is 30,000 to 200,000 per cm, and no gap is given where it ends well below the cells' lowest transitions. The index is at 633 nm, from ε∞ in a finite field, with that spectrum's dispersion.", "check_against_measurements": {"summary": "Against measurements on dense films and bulk glasses of oxides and oxynitrides, this method's mean error, and its root-mean-square error in a change, were: density 1% low and 5% (45 cases); Young's modulus 18% low and 21% (29 cases); index 1% high and 3% (34 cases); dielectric constant κ 3% low and 37% (76 cases); Tauc gap 13% low and 23% (31 cases, and 1 with no value). Over amorphous materials of all sorts, they were 1% high and 2% for 50 bond lengths, and 1% high and 13% for 53 coordination numbers. No formation energy or thermal conductivity was compared.", "properties": {"density": {"bar": "met", "least_change_taken_as_resolved": "12%"}, "Young's modulus": {"bar": "missed, with an error in a change of 21% (23% among films), against a bar of 11% and 64% for predicting no change", "least_change_taken_as_resolved": "26%"}, "refractive index": {"bar": "missed, with an error in a change of 4.1% among films, against a bar of 3.5% and 19% for predicting no change", "least_change_taken_as_resolved": "7%"}, "dielectric constant κ": {"bar": "missed, with an error in a change of 37% (45% among films), against a bar of 15% and 90% for predicting no change", "least_change_taken_as_resolved": "57%"}, "Tauc gap": {"bar": "missed, with an error in a change of 23%, against a bar of 9% and 39% for predicting no change", "least_change_taken_as_resolved": "26%"}, "mean bond length": {"bar": "missed, with an error in a change of 2.7% among films, against a bar of 2% and 22% for predicting no change", "least_change_taken_as_resolved": "4%"}, "mean coordination number": {"bar": "missed, with an error in a change of 13% (15% among films), against a bar of 10% and 69% for predicting no change", "least_change_taken_as_resolved": "17%"}}}, "atoms_in_the_cell": {"Al": 10, "B": 14, "O": 64, "Si": 14}, "density_g_per_cm3": 2.21, "youngs_modulus_gpa": 65.652, "mean_coordination": 3.763, "mean_bond_length_angstrom": 1.597, "formation_energy_ev_per_atom": -2.842, "static_dielectric_constant": 4.128, "refractive_index": 1.491, "tauc_gap_ev": 7.289, "bulk_modulus_gpa": 36.481, "shear_modulus_gpa": 27.354, "electronic_dielectric_constant": 2.197, "hse06_gap_between_levels_at_gamma_ev": 6.513, "failures": [], "structure_from_the_learned_potential": {"cubic_cell_side_angstrom": 11.135, "positions_angstrom": {"Al": [[7.769, 6.092, 7.123], [2.611, 7.019, 0.168], [4.207, 2.947, 2.779], [0.25, 6.099, 10.626], [8.629, 9.818, 5.639], [4.293, 1.967, 6.008], [6.944, 8.043, 4.47], [3.208, 9.387, 1.381], [10.445, 1.226, 5.418], [11.059, 2.305, 2.385]], "B": [[8.169, 0.603, 0.711], [3.764, 0.893, 0.943], [4.655, 5.539, 1.391], [4.489, 2.183, 10.215], [4.832, 4.059, 5.388], [1.212, 4.971, 1.773], [4.826, 8.172, 10.611], [2.877, 2.781, 8.477], [10.513, 10.972, 0.969], [1.831, 1.458, 6.601], [6.092, 1.866, 0.874], [5.379, 6.501, 5.659], [10.689, 6.894, 6.64], [1.874, 1.928, 4.121]], "O": [[5.277, 9.343, 7.36], [8.71, 1.882, 0.029], [3.022, 11.069, 1.471], [9.757, 0.109, 9.447], [2.579, 2.316, 3.088], [5.0, 7.695, 9.364], [9.8, 10.849, 5.034], [10.394, 6.691, 0.721], [10.635, 6.48, 5.345], [5.815, 8.413, 0.361], [4.813, 2.955, 4.45], [4.503, 3.592, 6.61], [9.336, 2.538, 2.508], [4.27, 8.945, 2.636], [6.826, 2.887, 1.59], [1.974, 8.037, 1.598], [10.579, 3.68, 7.354], [0.57, 1.18, 6.706], [0.625, 3.782, 1.818], [1.577, 5.525, 0.531], [6.859, 0.602, 0.877], [0.677, 7.285, 7.282], [1.444, 7.243, 9.873], [11.133, 8.021, 3.35], [10.905, 2.478, 9.739], [3.527, 8.64, 10.937], [0.484, 1.867, 4.087], [10.855, 5.079, 9.418], [4.074, 9.878, 5.092], [9.128, 2.276, 5.819], [5.134, 7.613, 4.675], [8.824, 4.567, 0.915], [5.732, 2.324, 10.697], [0.086, 0.815, 1.506], [1.4, 5.782, 2.886], [5.091, 5.291, 4.983], [6.815, 9.737, 5.273], [4.761, 6.732, 6.917], [5.348, 0.657, 6.261], [9.475, 6.953, 7.314], [4.784, 1.6, 1.684], [2.83, 1.703, 7.548], [3.608, 1.275, 10.783], [8.016, 4.421, 7.049], [6.9, 6.698, 5.714], [4.1, 6.193, 0.325], [2.525, 1.591, 5.346], [1.823, 3.624, 8.583], [4.011, 2.927, 9.183], [8.612, 2.302, 8.469], [2.919, 8.368, 7.938], [6.976, 8.305, 2.789], [11.105, 10.014, 0.151], [9.106, 10.855, 1.06], [9.201, 6.226, 3.026], [7.87, 6.964, 0.77], [8.637, 9.448, 7.33], [5.734, 6.153, 1.974], [9.531, 8.578, 9.602], [7.429, 7.207, 8.443], [4.136, 4.393, 1.886], [2.48, 7.854, 4.205], [0.655, 9.512, 8.778], [8.803, 8.251, 4.707]], "Si": [[9.069, 6.12, 1.378], [0.215, 3.723, 8.766], [1.438, 8.124, 8.455], [10.544, 9.85, 9.777], [9.919, 7.236, 4.072], [6.534, 7.5, 1.499], [9.505, 1.69, 9.643], [9.023, 3.186, 7.117], [8.396, 3.105, 1.373], [1.454, 7.397, 3.032], [5.389, 10.226, 6.012], [8.686, 8.175, 8.281], [3.935, 8.575, 4.131], [4.514, 8.005, 7.87]]}}, "structure_relaxed_by_dft": {"cubic_cell_side_angstrom": 11.137, "positions_angstrom": {"Al": [[7.758, 6.101, 7.134], [2.608, 7.016, 0.16], [4.205, 2.933, 2.786], [0.243, 6.119, 10.628], [8.633, 9.826, 5.628], [4.277, 1.969, 6.015], [6.953, 8.048, 4.472], [3.199, 9.382, 1.379], [10.44, 1.238, 5.411], [11.069, 2.294, 2.384]], "B": [[8.176, 0.592, 0.709], [3.751, 0.903, 0.943], [4.646, 5.534, 1.407], [4.481, 2.21, 10.221], [4.832, 4.058, 5.387], [1.21, 4.965, 1.773], [4.83, 8.173, 10.609], [2.87, 2.812, 8.48], [10.53, 10.957, 0.971], [1.819, 1.464, 6.604], [6.093, 1.866, 0.875], [5.39, 6.494, 5.646], [10.684, 6.88, 6.644], [1.874, 1.912, 4.12]], "O": [[5.285, 9.338, 7.363], [8.721, 1.879, 0.029], [3.026, 11.063, 1.466], [9.784, 0.114, 9.456], [2.579, 2.299, 3.082], [4.999, 7.683, 9.366], [9.797, 10.864, 5.017], [10.39, 6.705, 0.726], [10.631, 6.465, 5.346], [5.82, 8.409, 0.363], [4.8, 2.942, 4.456], [4.507, 3.597, 6.615], [9.346, 2.521, 2.512], [4.268, 8.941, 2.629], [6.835, 2.886, 1.592], [1.975, 8.031, 1.599], [10.568, 3.703, 7.357], [0.554, 1.192, 6.705], [0.621, 3.777, 1.827], [1.563, 5.53, 0.527], [6.865, 0.598, 0.879], [0.668, 7.277, 7.289], [1.444, 7.248, 9.869], [11.132, 8.019, 3.356], [10.907, 2.498, 9.74], [3.528, 8.634, 10.94], [0.481, 1.862, 4.089], [10.836, 5.103, 9.423], [4.082, 9.875, 5.094], [9.127, 2.293, 5.812], [5.143, 7.617, 4.669], [8.851, 4.556, 0.915], [5.732, 2.324, 10.699], [0.1, 0.796, 1.521], [1.408, 5.781, 2.887], [5.087, 5.288, 4.968], [6.819, 9.736, 5.279], [4.776, 6.726, 6.912], [5.339, 0.66, 6.277], [9.466, 6.951, 7.312], [4.786, 1.6, 1.686], [2.821, 1.732, 7.548], [3.582, 1.315, 10.793], [8.0, 4.429, 7.067], [6.91, 6.691, 5.705], [4.091, 6.178, 0.33], [2.522, 1.585, 5.347], [1.813, 3.653, 8.58], [4.006, 2.952, 9.187], [8.622, 2.294, 8.463], [2.928, 8.355, 7.924], [7.0, 8.31, 2.788], [11.119, 9.995, 0.15], [9.117, 10.851, 1.055], [9.204, 6.22, 3.027], [7.849, 6.927, 0.769], [8.658, 9.456, 7.319], [5.71, 6.174, 2.001], [9.555, 8.575, 9.591], [7.426, 7.229, 8.444], [4.138, 4.382, 1.904], [2.482, 7.856, 4.208], [0.675, 9.52, 8.765], [8.809, 8.253, 4.714]], "Si": [[9.07, 6.112, 1.379], [0.205, 3.749, 8.769], [1.445, 8.121, 8.445], [10.567, 9.852, 9.77], [9.916, 7.23, 4.078], [6.533, 7.502, 1.507], [9.516, 1.693, 9.645], [9.014, 3.196, 7.117], [8.407, 3.098, 1.379], [1.454, 7.396, 3.034], [5.396, 10.23, 6.018], [8.693, 8.185, 8.274], [3.94, 8.576, 4.128], [4.525, 7.996, 7.869]]}}, "run_times": ["melt and quench on the learned potential PET-MAD-S 1.6 (with VASP's single points, to correct its pressure), 3 runs (102 atoms): 4,499 to 5,920 s each on 4 vCPUs (AMD EPYC).", "r²SCAN+rVV10 relaxation in VASP, 6 runs (102 atoms): 246 to 776 s each on 16 vCPUs (AMD EPYC, Intel Xeon).", "r²SCAN response to a field in VASP, 4 runs (102 atoms): 860 to 1,469 s each on 16 vCPUs (AMD EPYC, Intel Xeon).", "r²SCAN response to a field in VASP (again, by damped steps, as the Born charges had missed their sum rule), 4 runs (102 atoms): 928 to 3,683 s each on 16 vCPUs (AMD EPYC, Intel Xeon).", "r²SCAN+rVV10 force constants in VASP, 4 runs (102 atoms): 426 to 794 s each on 16 vCPUs (AMD EPYC, Intel Xeon).", "r²SCAN+rVV10 elastic constants in VASP, 6 runs (102 atoms): 707 to 1,295 s each on 16 vCPUs (AMD EPYC, Intel Xeon).", "HSE06 levels in VASP, 4 runs (102 atoms): 101 to 145 s each on 16 vCPUs (AMD EPYC).", "r²SCAN optical spectrum in VASP, 4 runs (102 atoms): 341 to 647 s each on 16 vCPUs (AMD EPYC, Intel Xeon).", "melt and quench on the learned potential PET-MAD-S 1.6, 3 runs (102 atoms): 2,916 to 6,265 s each on 4 vCPUs (AMD EPYC, Intel Xeon)."]}